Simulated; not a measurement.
{"material": "amorphous Ge₃₄Ga₂₁Se₄₅", "family": "infrared chalcogenide glasses", "design": {"base": "Se", "second": "Ga", "second_percent": 21, "third": "Ge", "third_percent": 34, "fourth": null, "fourth_percent": 0}, "nominal_atomic_percent": {"Ga": 21.0, "Ge": 34.0, "Se": 45.0}, "method": "One cell of this glass, which learned potentials quenched from the melt and DFT then relaxed. One cell's values scatter about the glass's. The melts were cooled under a load, which was chosen to bring six trial glasses near their measured densities. So fast a quench leaves more disorder than a real glass has, and the composition may really crystallise or unmix. VASP then calculated the cells in r²SCAN+rVV10 at one k-point, without spin. A cell counts as relaxed if no force is over 0.15 eV/Å. A learned potential proposes how the ions follow a strain or a field, and directions in which it slides are pinned. That can leave one cell's modulus a fifth too high. The moduli are Voigt's averages, an upper bound. Neighbours are counted within 0.4 Å of the sum of their covalent radii but not across four-membered rings, and their means are over the atoms. The mean bond length averages each kind of bond's median. The formation energy is from the elements' crystals and molecules, whose runs had their own cutoff and k-meshes, with no correction. The electrons' responses are plain r²SCAN's. The spectrum is of independent electrons on a finer mesh, with the empty bands raised by HSE06's shift. Tauc's line is fitted where α is 100,000 to 400,000 per cm. The index is at 1550 nm, from that spectrum alone. The index leaves out the defects' absorption, below the Tauc gap or under 0.25 eV in r²SCAN. A nearly gapless cell's index can be a fifth from the others'.", "check_against_measurements": {"summary": "Against measurements on chalcogenide films and glasses, this method's mean error, and its root-mean-square error in a change, were: density 3% low and 4% (32 cases, and 1 with no value); Young's modulus 14% low and 20% (32 cases); index 7% high and 11% (18 cases); dielectric constant κ 4% high and 24% (8 cases, and 2 with no value); Tauc gap 22% low and 29% (27 cases). Over amorphous materials of all sorts, they were 1% high and 2% for 50 bond lengths, and 1% high and 13% for 53 coordination numbers. Between like materials the Tauc gap did no better than predicting no change. There were too few cases to judge dielectric constant κ. No formation energy or thermal conductivity was compared.", "properties": {"density": {"bar": "met", "least_change_taken_as_resolved": "10%"}, "Young's modulus": {"bar": "missed, with an error in a change of 20%, against a bar of 13% and 44% for predicting no change", "least_change_taken_as_resolved": "22%"}, "refractive index": {"bar": "missed, with an error in a change of 11%, against a bar of 3.5% and 22% for predicting no change", "least_change_taken_as_resolved": "13%"}, "mean bond length": {"bar": "missed, with an error in a change of 2.7% among films, against a bar of 2% and 22% for predicting no change", "least_change_taken_as_resolved": "4%"}, "mean coordination number": {"bar": "missed, with an error in a change of 13% (15% among films), against a bar of 10% and 69% for predicting no change", "least_change_taken_as_resolved": "17%"}}, "failed": {"Tauc gap, between like materials": "an error in a change of 29%, against a bar of 9% and 24% for predicting no change"}}, "atoms_in_the_cell": {"Ga": 20, "Ge": 33, "Se": 44}, "density_g_per_cm3": 4.949, "youngs_modulus_gpa": 42.546, "mean_coordination": 3.278, "mean_bond_length_angstrom": 2.491, "formation_energy_ev_per_atom": -0.278, "static_dielectric_constant": 18.607, "refractive_index": 3.48, "tauc_gap_ev": 1.106, "bulk_modulus_gpa": 30.283, "shear_modulus_gpa": 16.805, "electronic_dielectric_constant": 10.524, "hse06_gap_between_levels_at_gamma_ev": 0.999, "failures": [], "structure_from_the_learned_potential": {"cubic_cell_side_angstrom": 13.538, "positions_angstrom": {"Ga": [[12.035, 12.506, 11.048], [12.739, 6.158, 9.494], [10.982, 2.423, 9.695], [9.048, 8.138, 2.537], [5.486, 4.762, 12.358], [0.521, 9.18, 10.374], [0.251, 11.36, 3.937], [8.653, 12.894, 8.599], [7.375, 7.716, 13.321], [11.244, 4.659, 5.91], [5.922, 10.223, 2.332], [6.478, 6.504, 6.688], [7.096, 4.258, 4.369], [4.672, 12.209, 4.817], [5.362, 2.177, 7.177], [0.063, 8.023, 6.506], [2.495, 6.972, 12.631], [1.031, 1.731, 9.444], [9.413, 10.781, 0.761], [12.895, 6.39, 12.957]], "Ge": [[10.915, 9.626, 7.935], [3.754, 3.491, 5.826], [8.18, 10.262, 11.091], [1.614, 4.582, 6.181], [12.713, 1.294, 10.983], [9.204, 3.949, 1.204], [2.41, 0.143, 6.086], [7.23, 0.655, 11.862], [12.846, 0.809, 1.726], [1.751, 5.867, 9.274], [6.319, 3.348, 9.261], [3.261, 1.639, 12.195], [12.834, 2.346, 13.235], [8.399, 0.265, 1.921], [2.705, 1.851, 4.211], [12.533, 1.007, 5.94], [9.986, 11.068, 5.792], [0.207, 1.979, 3.87], [12.84, 10.606, 0.125], [7.385, 9.716, 7.682], [4.229, 0.287, 3.046], [10.739, 0.341, 2.957], [1.626, 3.134, 13.44], [2.813, 4.151, 1.941], [13.335, 4.269, 4.553], [6.711, 6.9, 9.934], [3.009, 12.471, 1.323], [11.73, 12.511, 4.862], [6.409, 1.474, 2.958], [0.579, 12.206, 1.654], [9.16, 5.439, 4.874], [1.701, 7.67, 2.983], [11.337, 4.428, 13.076]], "Se": [[2.312, 11.376, 5.378], [0.538, 11.286, 11.542], [8.299, 7.594, 5.527], [0.227, 9.879, 8.042], [3.356, 1.605, 9.834], [8.578, 1.532, 9.75], [11.662, 6.727, 7.29], [4.567, 13.311, 7.135], [0.862, 8.051, 0.555], [10.856, 2.453, 7.089], [7.217, 11.813, 0.802], [10.224, 6.093, 2.795], [7.044, 2.02, 5.287], [6.229, 10.498, 4.651], [12.147, 7.959, 11.157], [2.15, 6.861, 6.699], [6.784, 11.605, 9.453], [6.665, 7.879, 2.112], [6.472, 3.713, 2.115], [0.566, 5.396, 2.542], [10.141, 2.64, 3.371], [0.539, 0.055, 7.647], [8.976, 8.589, 9.366], [8.928, 1.544, 13.455], [9.928, 10.266, 3.191], [0.497, 3.762, 8.151], [10.938, 12.34, 13.268], [1.271, 4.98, 11.85], [3.631, 12.866, 12.593], [8.453, 12.86, 6.225], [10.902, 12.0, 8.951], [4.668, 5.222, 10.15], [5.468, 2.377, 12.84], [7.754, 4.941, 8.016], [4.132, 5.969, 0.537], [5.39, 8.147, 8.069], [10.875, 4.73, 10.576], [6.106, 8.974, 11.778], [3.711, 10.186, 1.457], [13.278, 8.832, 4.168], [9.69, 8.498, 0.072], [5.016, 5.444, 4.968], [7.761, 5.477, 12.569], [2.72, 8.276, 10.654]]}}, "structure_relaxed_by_dft": {"cubic_cell_side_angstrom": 13.459, "positions_angstrom": {"Ga": [[11.967, 12.428, 10.941], [12.751, 6.165, 9.367], [10.972, 2.454, 9.574], [9.018, 8.088, 2.581], [5.466, 4.696, 12.396], [0.538, 9.126, 10.223], [0.251, 11.296, 3.898], [8.569, 12.846, 8.53], [7.363, 7.671, 13.266], [11.181, 4.6, 5.859], [5.861, 10.081, 2.324], [6.4, 6.51, 6.732], [7.015, 4.274, 4.382], [4.673, 12.118, 4.752], [5.369, 2.137, 7.176], [0.051, 8.012, 6.381], [2.485, 6.908, 12.522], [1.054, 1.776, 9.376], [9.314, 10.705, 0.645], [12.784, 6.364, 12.832]], "Ge": [[10.821, 9.53, 7.908], [3.719, 3.416, 5.829], [8.142, 10.28, 11.082], [1.58, 4.551, 6.152], [12.654, 1.29, 10.896], [9.097, 4.015, 1.134], [2.415, 0.1, 6.079], [7.291, 0.575, 11.798], [12.748, 0.775, 1.688], [1.87, 5.952, 9.155], [6.244, 3.239, 9.318], [3.283, 1.617, 12.106], [12.73, 2.361, 13.157], [8.364, 0.277, 1.959], [2.663, 1.815, 4.171], [12.461, 0.95, 5.923], [9.841, 10.904, 5.711], [0.161, 1.914, 3.837], [12.794, 10.508, 0.059], [7.333, 9.673, 7.698], [4.204, 0.287, 2.981], [10.685, 0.345, 3.0], [1.625, 3.12, 13.3], [2.739, 4.083, 1.927], [13.252, 4.233, 4.501], [6.618, 6.851, 9.948], [3.025, 12.368, 1.272], [11.639, 12.371, 4.895], [6.384, 1.472, 2.984], [0.591, 12.112, 1.597], [9.087, 5.408, 4.909], [1.733, 7.648, 2.94], [11.212, 4.439, 12.958]], "Se": [[2.308, 11.274, 5.309], [0.568, 11.232, 11.404], [8.283, 7.576, 5.623], [0.221, 9.862, 7.925], [3.39, 1.663, 9.746], [8.578, 1.538, 9.723], [11.588, 6.713, 7.19], [4.599, 13.159, 7.064], [0.855, 8.037, 0.513], [10.75, 2.403, 7.023], [7.13, 11.756, 0.839], [10.237, 6.083, 2.868], [7.035, 2.039, 5.299], [6.179, 10.353, 4.636], [12.061, 7.96, 11.034], [2.147, 6.859, 6.559], [6.712, 11.582, 9.449], [6.644, 7.742, 2.144], [6.384, 3.698, 2.141], [0.518, 5.389, 2.492], [10.179, 2.666, 3.323], [0.539, 0.042, 7.628], [8.892, 8.526, 9.393], [8.913, 1.581, 13.416], [9.87, 10.252, 3.14], [0.412, 3.773, 8.129], [10.86, 12.279, 13.164], [1.244, 4.947, 11.688], [3.612, 12.75, 12.459], [8.38, 12.807, 6.151], [10.818, 11.927, 8.868], [4.615, 5.178, 10.213], [5.499, 2.277, 12.801], [7.648, 4.952, 8.102], [4.049, 5.916, 0.625], [5.3, 8.155, 8.077], [10.828, 4.74, 10.442], [6.074, 9.038, 11.847], [3.654, 10.053, 1.423], [13.165, 8.789, 4.043], [9.694, 8.402, 0.11], [4.948, 5.431, 5.009], [7.75, 5.428, 12.476], [2.748, 8.227, 10.533]]}}, "run_times": ["melt and quench on a learned NEP in LAMMPS, and an anneal on PET-MAD-S 1.6, 6 runs (97 to 103 atoms): 1,045 to 1,125 s each on 4 vCPUs (AMD EPYC).", "r²SCAN+rVV10 relaxation in VASP, 6 runs (97 to 103 atoms): 419 to 1,250 s each on 16 vCPUs (AMD EPYC, Intel Xeon).", "r²SCAN response to a field in VASP, 4 runs (97 to 103 atoms): 1,177 to 2,263 s each on 16 vCPUs (AMD EPYC, Intel Xeon).", "r²SCAN+rVV10 force constants in VASP, 4 runs (97 to 103 atoms): 550 to 824 s each on 16 vCPUs (AMD EPYC, Intel Xeon).", "r²SCAN+rVV10 elastic constants in VASP, 6 runs (97 to 103 atoms): 835 to 1,574 s each on 16 vCPUs (AMD EPYC, Intel Xeon).", "HSE06 levels in VASP, 4 runs (97 to 103 atoms): 171 to 206 s each on 16 vCPUs (AMD EPYC).", "r²SCAN optical spectrum in VASP, 4 runs (97 to 103 atoms): 464 to 637 s each on 16 vCPUs (AMD EPYC)."]}